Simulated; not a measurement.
{"formula": "HoIrSi", "space_group": "Pnma", "property": "plasma frequency and Fermi velocity", "method": {"name": "r²SCAN", "program": "Our DFT code and BoltzTraP2 26.3.1", "known_error": "In our tests on 28 metals, its plasma frequencies missed the measured ones by 13% in the median and were mostly too high, most of all in the magnets Fe and FeSn, at 1.7 and 2.6 times the measured."}, "notes": ["BoltzTraP2 interpolated the bands from 168 irreducible k-points. The sums over the Fermi surface are at 300 K, without spin–orbit coupling. The plasma frequency is Drude's, unscreened. All electrons are taken to have one mean free path λ, which isn't calculated. Correlations that make electrons heavier are left out.", "The remaining notes are on the crystal's structure and ground state.", "Ho is calculated as trivalent, with its 4f electrons held in the core, so their moment and levels are left out. Its PAW file is pslibrary's, regenerated with an added f projector that was set by agreement with VASP.", "The ground state's values with spin–orbit coupling are our DFT code's without it, plus the changes that VASP finds in r²SCAN, since our DFT code can't add it with our PAW files that hold 4f electrons in the core."], "structure": {"cell": {"a": 6.812, "b": 4.209, "c": 7.368}, "sites": [["Ho", "4c", 0.0003, 0.25, 0.1876], ["Ir", "4c", 0.1562, 0.25, 0.5667], ["Si", "4c", 0.2987, 0.25, 0.89]], "relaxed_in": "r²SCAN", "starting_structure": "a measured one from the Crystallography Open Database"}, "values": {"plasma_frequency_eV": 2.76, "rms_fermi_velocity_1e5_m_per_s": 4.01, "resistivity_times_mean_free_path_1e-16_ohm_m2": 27.3, "lowest_plasma_frequency_eV": 2.26, "highest_plasma_frequency_eV": 3.17, "resistivity_times_mean_free_path_along_best_axis_1e-16_ohm_m2": 20.4, "resistivity_times_mean_free_path_along_worst_axis_1e-16_ohm_m2": 35.9}, "ground_state": {"method": "r²SCAN", "program": "our DFT code", "energy_above_hull_meV_per_atom": 0, "magnetic_order_without_4f_moments": "none"}, "notes_on_the_results": {"notes": ["The plasma frequency is 3.17 eV along b, 2.76 along c and 2.26 along a, with a root mean square of 2.76. On their own k-mesh, these sums have 0.32 states per eV and atom at the Fermi level.", "The resistivity times λ is 20.4 × 10⁻¹⁶ Ω m² along b, 30.2 along c and 35.9 along a, with a harmonic mean of 27.3."]}, "run_times": {"this_property": ["Our DFT code, r²SCAN single point with band energies, 3 runs (12 atoms, 224 k-points): from 10 s (bands at 72 k-points) to 15 s (bands at 320 k-points) on 16 vCPUs (AMD EPYC), summing to 35 s.", "BoltzTraP2, band interpolation and Boltzmann transport, 2 runs (12 atoms): 3 s (7 bands, 72 irreducible k-points) and 3 s (8 bands, 168 irreducible k-points) on 4 vCPUs (AMD EPYC).", "Together these used 9.7 vCPU-minutes."]}}